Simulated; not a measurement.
{"formula": "BaRh2Zn3", "space_group": "P6/mmm", "property": "plasma frequency and Fermi velocity", "method": {"name": "r²SCAN", "program": "The DFT code and BoltzTraP2 26.3.1", "known_error": "In our tests on 28 metals, its plasma frequencies missed the measured ones by 13% in the median and were mostly too high, most of all in the magnets Fe and FeSn, at 1.7 and 2.6 times the measured."}, "notes": ["BoltzTraP2 interpolated the bands from 2304 irreducible k-points. The sums over the Fermi surface are at 300 K, without spin–orbit coupling. The plasma frequency is Drude's, unscreened. All electrons are taken to have one mean free path λ, which isn't calculated. Correlations that make electrons heavier are left out."], "caution": "The crystal's structure or ground state is in some doubt; see the notes after the results.", "values": {"plasma_frequency_eV": 3.03, "rms_fermi_velocity_1e5_m_per_s": 5.26, "resistivity_times_mean_free_path_1e-16_ohm_m2": 30.1, "lowest_plasma_frequency_eV": 2.8, "highest_plasma_frequency_eV": 3.43, "resistivity_times_mean_free_path_along_best_axis_1e-16_ohm_m2": 24.4, "resistivity_times_mean_free_path_along_worst_axis_1e-16_ohm_m2": 34.0}, "structure": {"cell": {"a": 5.842, "c": 3.83}, "sites": [["Ba", "1a", 0, 0, 0], ["Rh", "2c", "1/3", "2/3", 0], ["Zn", "3g", 0.5, 0, 0.5]], "relaxed_in": "r²SCAN", "starting_structure": "a calculated one from the Open Quantum Materials Database"}, "ground_state": {"method": "r²SCAN", "program": "dft", "energy_above_hull_meV_per_atom": 40, "magnetic_order": "none"}, "notes_on_the_results": {"notes": ["The plasma frequency is 2.80 eV in the ab plane and 3.43 along c, with a root mean square of 3.03. On their own k-mesh, these sums have 0.24 states per eV and atom at the Fermi level.", "The resistivity times λ is 34.0 × 10⁻¹⁶ Ω m² in the ab plane and 24.4 along c, with a harmonic mean of 30.1.", "The remaining notes are on the crystal's structure and ground state.", "The crystal lies 40 meV per atom above another structure of this formula, one from OQMD in space group Cmcm."]}, "run_times": {"this_property": ["r²SCAN single point with band energies, 2 runs (6 atoms, 490 k-points): 10 s (bands at 70 k-points) and 14 s (bands at 144 k-points) on 4 vCPUs.", "r²SCAN single point with band energies, 7 runs (6 atoms, 490 k-points): from 5 s (bands at 320 k-points) to 19 s (bands at 2,304 k-points) on 16 vCPUs, summing to 67 s.", "BoltzTraP2, band interpolation and Boltzmann transport, 5 runs (6 atoms, 4 bands): from 4 s (144 irreducible k-points) to 55 s (2,304 irreducible k-points) on 4 vCPUs (AMD EPYC), summing to 81 s.", "Together these used 25 vCPU-minutes."]}}